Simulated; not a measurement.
{"series": "cyclo[C(CH3)(O)CHCHCHCH]* → (MeCp)* + O* (MeCp is methylcyclopentadienyl, C6H7), on the clean faces of conductors", "what_changes": "the face", "about": "These values are gathered from the members' own records, and the series may have further members that aren't given here. A pair of members is compared in the methods that have both. The methods disagree on it if two put it in opposite orders, each by more than any stated margin, and it's otherwise too close to tell if one is within that margin. Signs are counted likewise. A percentage is null where the mean size is within the margin. Agreement between methods doesn't show that they're right.", "quantities": [{"quantity": "the reaction's energy, in eV", "methods_and_checks": ["Plane-wave PAW DFT. rev-vdW-DF2 made the structures and vibrations, from starts that learned potentials proposed, and r²SCAN+rVV10, optB88-vdW and RPBE are single points on those structures. optB88-vdW is close kin to rev-vdW-DF2, so their agreement shows little, and RPBE has no dispersion, so it binds large fragments too weakly. A star marks what is adsorbed. Each fragment is alone in its cell on a clean face, where a film that grows is crowded and rough. Energies are electronic, with no zero-point energy unless they say so. Against 9 binding energies of H, O and small molecules on Ru, Rh and Ir, derived from measurements, the mean absolute error was 0.33 eV (29% of the mean size) in rev-vdW-DF2, 0.49 (43%) in r²SCAN+rVV10, 0.33 (29%) in optB88-vdW and 0.29 (25%) in RPBE. In rev-vdW-DF2, all of them were too strong. RPBE's error is mostly that of NH₃ and two alkanes, which it binds too weakly or not at all. In rev-vdW-DF2, 7 differences between them of over 0.2 eV (0.61 on average) were 25% off, and 100% had the right sign. So rev-vdW-DF2 missed our pass mark (0.2 eV and 25%, with differences under 50% off and 85% right in sign). Trends between faces are barely tested. No measured case had a halogen, a precursor or a large ligand, or was on Mo or a compound."], "members": [{"member": "Ir(111)", "rev-vdW-DF2": -0.41, "r²SCAN+rVV10": -0.48, "optB88-vdW": -0.38, "RPBE": -0.28}, {"member": "Ir(211)", "rev-vdW-DF2": -0.9, "r²SCAN+rVV10": -0.93, "optB88-vdW": -0.88, "RPBE": -0.89}, {"member": "Pt(111)", "rev-vdW-DF2": -0.17, "r²SCAN+rVV10": -0.32, "optB88-vdW": -0.13, "RPBE": 0.03}, {"member": "Rh(100)", "rev-vdW-DF2": -0.72, "r²SCAN+rVV10": -0.79, "optB88-vdW": -0.69, "RPBE": -0.59}, {"member": "Rh(111)", "rev-vdW-DF2": -0.93, "r²SCAN+rVV10": -1.05, "optB88-vdW": -0.92, "RPBE": -0.84}, {"member": "Rh(211)", "rev-vdW-DF2": -0.91, "r²SCAN+rVV10": -0.91, "optB88-vdW": -0.92, "RPBE": -1.12}, {"member": "Ru(0001)", "rev-vdW-DF2": -1.42, "r²SCAN+rVV10": -1.54, "optB88-vdW": -1.4, "RPBE": -1.21}], "agreement": {"margin": 0.05, "all methods but RPBE": {"on_each_member's_sign": {"agree": 7, "disagree": 0}, "on_each_pair's_order": {"agree": 18, "disagree": 0, "too_close_to_tell": 3}}, "all methods": {"on_each_member's_sign": {"agree": 6, "disagree": 0, "too_close_to_tell": 1}, "on_each_pair's_order": {"agree": 18, "disagree": 1, "too_close_to_tell": 2}}, "r²SCAN+rVV10 against rev-vdW-DF2": {"on_each_member's_sign": {"agree": 7, "disagree": 0}, "on_each_pair's_order": {"agree": 18, "disagree": 0, "too_close_to_tell": 3}, "mean_difference": -0.08, "mean_absolute_difference_as_percent_of_the_mean_size": 10.3, "mean_absolute_difference_in_changes_between_members_as_percent_of_their_mean_size": 13.7}, "optB88-vdW against rev-vdW-DF2": {"on_each_member's_sign": {"agree": 7, "disagree": 0}, "on_each_pair's_order": {"agree": 18, "disagree": 0, "too_close_to_tell": 3}, "mean_difference": 0.02, "mean_absolute_difference_as_percent_of_the_mean_size": 2.9, "mean_absolute_difference_in_changes_between_members_as_percent_of_their_mean_size": 4.0}, "RPBE against rev-vdW-DF2": {"on_each_member's_sign": {"agree": 6, "disagree": 0, "too_close_to_tell": 1}, "on_each_pair's_order": {"agree": 18, "disagree": 0, "too_close_to_tell": 3}, "mean_difference": 0.08, "mean_absolute_difference_as_percent_of_the_mean_size": 17.9, "mean_absolute_difference_in_changes_between_members_as_percent_of_their_mean_size": 33.7}}}, {"quantity": "the barrier, as the rise from the reactants to the highest of them, the top and the products, in eV", "methods_and_checks": ["Plane-wave PAW DFT. rev-vdW-DF2 made the structures and vibrations, from starts that learned potentials proposed, and r²SCAN+rVV10, optB88-vdW and RPBE are single points on those structures. optB88-vdW is close kin to rev-vdW-DF2, so their agreement shows little, and RPBE has no dispersion, so it binds large fragments too weakly. A star marks what is adsorbed. Each fragment is alone in its cell on a clean face, where a film that grows is crowded and rough. Energies are electronic, with no zero-point energy unless they say so. Against 15 barriers of small molecules on Ru, Rh, Ir and NiAl, derived from measurements (three are those of functionals that match molecular beams, one of them RPBE), the mean absolute error was 0.41 eV (46% of the mean size) in rev-vdW-DF2, 0.50 (55%) in r²SCAN+rVV10, 0.35 (39%) in optB88-vdW and 0.16 (18%) in RPBE. On average rev-vdW-DF2 put the 7 from the gas 0.56 eV (77%) too low, the 5 splittings on the surface 0.29 eV (31%) too low and the 3 recombinations 0.28 eV (22%) too high. In rev-vdW-DF2, 29 differences between them of over 0.2 eV (0.87 on average) were 58% off, and 86% had the right sign. So rev-vdW-DF2 missed our pass mark (0.2 eV and 25%, with differences under 50% off and 85% right in sign). RPBE met it. Trends between faces are barely tested. No measured case had a halogen, a precursor or a large ligand, or was on Mo or a silicide."], "members": [{"member": "Ir(111)", "rev-vdW-DF2": 0.9, "r²SCAN+rVV10": 0.93, "optB88-vdW": 0.9, "RPBE": 1.02}, {"member": "Ir(211)", "rev-vdW-DF2": 1.09, "r²SCAN+rVV10": 1.16, "optB88-vdW": 1.07, "RPBE": 1.33}, {"member": "Pt(111)", "rev-vdW-DF2": 0.95, "r²SCAN+rVV10": 0.93, "optB88-vdW": 0.96, "RPBE": 1.15}, {"member": "Rh(100)", "rev-vdW-DF2": 0.68, "r²SCAN+rVV10": 0.76, "optB88-vdW": 0.69, "RPBE": 0.73}, {"member": "Rh(111)", "rev-vdW-DF2": 0.45, "r²SCAN+rVV10": 0.45, "optB88-vdW": 0.44, "RPBE": 0.56}, {"member": "Rh(211)", "rev-vdW-DF2": 0.44, "r²SCAN+rVV10": 0.41, "optB88-vdW": 0.42, "RPBE": 0.57}, {"member": "Ru(0001)", "rev-vdW-DF2": 0.15, "r²SCAN+rVV10": 0.16, "optB88-vdW": 0.14, "RPBE": 0.31}], "agreement": {"margin": 0.05, "all methods but RPBE": {"on_each_member's_sign": {"agree": 7, "disagree": 0}, "on_each_pair's_order": {"agree": 19, "disagree": 0, "too_close_to_tell": 2}}, "all methods": {"on_each_member's_sign": {"agree": 7, "disagree": 0}, "on_each_pair's_order": {"agree": 19, "disagree": 0, "too_close_to_tell": 2}}, "r²SCAN+rVV10 against rev-vdW-DF2": {"on_each_member's_sign": {"agree": 7, "disagree": 0}, "on_each_pair's_order": {"agree": 19, "disagree": 0, "too_close_to_tell": 2}, "mean_difference": 0.02, "mean_absolute_difference_as_percent_of_the_mean_size": 5.2, "mean_absolute_difference_in_changes_between_members_as_percent_of_their_mean_size": 12.6}, "optB88-vdW against rev-vdW-DF2": {"on_each_member's_sign": {"agree": 7, "disagree": 0}, "on_each_pair's_order": {"agree": 19, "disagree": 0, "too_close_to_tell": 2}, "mean_difference": -0.00571, "mean_absolute_difference_as_percent_of_the_mean_size": 1.7, "mean_absolute_difference_in_changes_between_members_as_percent_of_their_mean_size": 3.7}, "RPBE against rev-vdW-DF2": {"on_each_member's_sign": {"agree": 7, "disagree": 0}, "on_each_pair's_order": {"agree": 19, "disagree": 0, "too_close_to_tell": 2}, "mean_difference": 0.144, "mean_absolute_difference_as_percent_of_the_mean_size": 21.7, "mean_absolute_difference_in_changes_between_members_as_percent_of_their_mean_size": 18.4}}}]}